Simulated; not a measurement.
{"material": "Ta on Si(001)", "family": "semiconductors under one contact", "design": {"semiconductor": "Si", "face": "(001)", "contact": "Ta"}, "name": "Ta on Si(001)", "semiconductor": "Si", "semiconductor_face": "(001)", "contact": "Ta", "contact_structure": "bcc", "contact_space_group": "Im-3m", "spin": "none, so any magnetic order is left out", "terminating_element": null, "segregated_element": null, "method": "Periodic cells of alternating semiconductor and contact, each with two interfaces and its own orientation of the contact, which takes the strain. The learned potential PET-MAD chose each cell's endings and arrangement. Our DFT code then relaxed all but the semiconductor's middle in r²SCAN (PAW, 480 eV). A barrier joins r²SCAN's Fermi level to the bulk's HSE06 band edges through the electrostatic potential in that middle, with spin–orbit coupling in the valence edge. It and the interface energy are means of the cell's two interfaces. The interface energy is against the bulk semiconductor and the strained contact, whose strain energy is the learned potential's, at the chemical potentials given, and against the pure element for any added atoms. A relaxation has settled once its forces are under 0.12 eV/Å and the next step promises under 0.03 eV, or once they are under 0.35 eV/Å and two steps have gained under 0.03 eV.", "check_against_measurements": {"summary": "The calculated electron barriers were compared with 84 published values, for cleanly laid metals and a few silicides on 16 semiconductors, and their difference between two semiconductors under one contact was 0.42 eV off (root mean square), or 0.38 eV without two partly finished cases. Diamond, SiC, GaN and ZnO were then set aside, as their barriers had been 0.6 to 1.2 eV off in separate checks of changing the contact, and on the other eleven it was 0.30 eV off, against 0.58 eV for predicting none, with barriers that were 0.16 eV too low on average, and nearly 0.4 eV on ZnS, ZnTe and CdTe. The difference between two contacts on one III–V crystal was worse than predicting none, and so was that between two nitrides or other such compounds on Si or Ge. On Ge, counting a later comparison, six of the seven contacts that were calculated under 0.35 eV measure 0.49 to 0.60. The ordered alloys, InAs, GaSb, AlSb, AlP, BP, BAs, BeTe, CdSe, the polar faces of CdS, compound contacts on any of these but Si and Ge, hole barriers, interface energies and the effect of changing the face are unchecked.", "properties": {"electron barrier": {"bar": "missed, with an error in a change of 0.42 eV, against a bar of 0.40 and 1.50 for predicting no change, once two partly finished cases are counted", "least_change_taken_as_resolved": "0.45 eV"}}, "failed": {"a barrier's change between two contacts on one III–V crystal": "an error in a change of 0.22 eV, against a bar of 0.40 and 0.17 for predicting no change", "a barrier's change between two nitrides or other such compounds on Si or Ge": "an error in a change of 0.36 eV, against a bar of 0.40 and 0.26 for predicting no change"}}, "notes": ["every interface is clean and at 0 K; the search lets the outer 3 to 4 Å of each crystal mix, which for a reactive metal can take up most or all of the contact, as that may be only 11 Å thick", "the search is short and can miss the lowest arrangement, and the barriers have no image lowering or band bending", "VASP supplied the band edges' small steps from the k-mesh to the true extrema, and the spin–orbit shift", "the k-mesh is shifted to leave out the zone's centre, so states at a band's very edge aren't sampled; a negative barrier means that the Fermi level lies in the band, and its size is rough"], "caution": "Some of these results are doubtful; see the notes after them.", "electron_barrier_eV": 0.37, "hole_barrier_eV": 0.75, "hse06_band_gap_eV": 1.12, "interface_energy_J_per_m2": -0.2, "values_are": "means over the cells", "cells_without_a_result": 0, "barrier_standard_error_eV": 0.12, "barrier_standard_error_is": "from the difference between a cell's two interfaces", "chemical_potentials_against_the_elements_eV": {"Si": 0.0, "Ta": 0.0}, "cells": [{"contact_face": "(110)", "contact_strains_percent": [0.8, -5.0], "area_angstrom2": 44.4, "formula": "Si56Ta35", "electron_barrier_eV": 0.35, "hole_barrier_eV": 0.77, "interface_energy_J_per_m2": -0.23, "rough_electron_barriers_at_the_semiconductors_upper_and_lower_faces_from_the_field_in_its_middle_eV": [0.53, 0.17], "k_mesh": [6, 4, 1], "largest_force_eV_per_angstrom": 0.097, "relaxation_settled": true, "thickest_mixed_layer_angstrom": 2.5, "contact_atoms": 35, "contact_atoms_over_3.6_angstrom_from_the_semiconductors": 12, "structure_from_the_learned_potential": {"lattice_angstrom": [[3.846, 3.846, 0.0], [-7.693, 3.846, 0.0], [-1.655, 0.652, 37.951]], "species": ["Ta", "Ta", "Ta", "Ta", "Ta", "Ta", "Si", "Si", "Ta", "Ta", "Ta", "Ta", "Si", "Si", "Ta", "Si", "Si", "Si", "Si", "Si", "Si", "Si", "Si", "Si", "Si", "Si", "Si", "Si", "Si", "Si", "Si", "Si", "Si", "Si", "Si", "Si", "Si", "Si", "Si", "Si", "Si", "Si", "Si", "Si", "Si", "Si", "Si", "Si", "Si", "Si", "Si", "Si", "Si", "Si", "Si", "Si", "Si", "Si", "Si", "Si", "Si", "Si", "Si", "Si", "Ta", "Ta", "Si", "Ta", "Ta", "Ta", "Ta", "Si", "Si", "Ta", "Ta", "Ta", "Ta", "Ta", "Ta", "Ta", "Ta", "Ta", "Ta", "Ta", "Ta", "Ta", "Ta", "Ta", "Ta", "Ta", "Ta"], "cartesian_positions_angstrom": [[-2.139, 3.252, -14.954], [2.347, 4.13, -14.884], [0.458, 2.141, -14.851], [-0.273, 5.275, -14.807], [-2.798, 6.666, -14.706], [-4.676, 4.682, -14.696], [-2.401, 4.713, -12.944], [2.665, 2.832, -12.679], [-1.813, 1.772, -12.446], [0.084, 3.74, -12.399], [-6.813, 4.648, -12.38], [-4.47, 2.904, -12.332], [-2.889, 6.513, -10.826], [-4.686, 5.008, -10.738], [-2.19, 4.02, -10.487], [0.262, 5.369, -10.295], [-0.082, 2.168, -10.284], [1.798, 1.917, -8.888], [-1.642, 5.855, -8.796], [-1.851, 1.897, -8.78], [-1.972, 3.878, -7.486], [1.969, 3.806, -7.487], [-5.773, 3.902, -7.469], [-3.864, 3.862, -6.107], [3.857, 3.83, -6.105], [0.006, 3.848, -6.156], [-3.846, 5.77, -4.76], [0.0, 1.923, -4.76], [0.0, 5.77, -4.76], [-1.923, 1.923, -3.4], [-1.923, 5.77, -3.4], [1.923, 1.923, -3.4], [-1.923, 3.846, -2.04], [-5.77, 3.846, -2.04], [1.923, 3.846, -2.04], [3.846, 3.846, -0.68], [0.0, 3.846, -0.68], [-3.846, 3.846, -0.68], [0.0, 1.923, 0.68], [0.0, 5.77, 0.68], [-3.846, 5.77, 0.68], [-1.923, 5.77, 2.04], [1.923, 1.923, 2.04], [-1.923, 1.923, 2.04], [-5.77, 3.846, 3.4], [1.923, 3.846, 3.4], [-1.923, 3.846, 3.4], [0.0, 3.846, 4.76], [-3.846, 3.846, 4.76], [0.0, 0.0, 4.76], [0.033, 5.77, 6.13], [-3.827, 5.78, 6.12], [-0.066, 1.909, 6.123], [1.886, 2.01, 7.396], [-1.882, 5.725, 7.486], [-1.947, 1.878, 7.596], [-5.738, 3.927, 8.649], [-1.643, 3.83, 8.907], [1.711, 3.748, 8.985], [-3.856, 7.519, 9.862], [-3.773, 3.958, 9.881], [1.03, 3.11, 11.33], [-3.445, 5.701, 11.445], [-4.187, 2.312, 11.456], [-1.574, 3.764, 11.549], [-5.967, 4.377, 11.565], [-0.763, 1.36, 11.684], [0.862, 4.912, 13.351], [3.072, 3.177, 13.395], [-3.804, 4.043, 13.603], [-1.896, 5.988, 13.616], [-1.243, 3.103, 14.011], [-6.353, 5.011, 14.027], [0.979, 3.126, 15.802], [-0.896, 1.123, 15.817], [-3.428, 2.46, 15.953], [-4.181, 5.633, 15.968], [-6.035, 3.614, 16.099], [-1.577, 4.483, 16.095], [3.239, 3.409, 18.33], [-1.89, 5.971, 18.417], [0.695, 4.681, 18.304], [1.313, 1.503, 18.33], [-3.806, 4.05, 18.371], [-1.22, 2.739, 18.302], [-4.144, 5.676, 20.793], [-1.56, 4.356, 20.733], [1.022, 3.079, 20.771], [-6.053, 3.732, 20.783], [-3.469, 2.422, 20.698], [-0.897, 1.164, 20.753]]}, "structure_relaxed_in_r2scan": {"lattice_angstrom": [[3.846, 3.846, 0.0], [-7.693, 3.846, 0.0], [-1.676, 0.649, 37.957]], "species": ["Ta", "Ta", "Ta", "Ta", "Ta", "Ta", "Si", "Si", "Ta", "Ta", "Ta", "Ta", "Si", "Si", "Ta", "Si", "Si", "Si", "Si", "Si", "Si", "Si", "Si", "Si", "Si", "Si", "Si", "Si", "Si", "Si", "Si", "Si", "Si", "Si", "Si", "Si", "Si", "Si", "Si", "Si", "Si", "Si", "Si", "Si", "Si", "Si", "Si", "Si", "Si", "Si", "Si", "Si", "Si", "Si", "Si", "Si", "Si", "Si", "Si", "Si", "Si", "Si", "Si", "Si", "Ta", "Ta", "Si", "Ta", "Ta", "Ta", "Ta", "Si", "Si", "Ta", "Ta", "Ta", "Ta", "Ta", "Ta", "Ta", "Ta", "Ta", "Ta", "Ta", "Ta", "Ta", "Ta", "Ta", "Ta", "Ta", "Ta"], "cartesian_positions_angstrom": [[-2.131, 3.249, -14.942], [2.39, 4.124, -14.876], [0.514, 2.148, -14.825], [-0.272, 5.262, -14.797], [-2.779, 6.645, -14.711], [-4.66, 4.663, -14.701], [-2.398, 4.729, -12.937], [2.6, 2.78, -12.684], [-1.83, 1.76, -12.456], [0.055, 3.722, -12.368], [-6.83, 4.6, -12.363], [-4.453, 2.923, -12.346], [-2.887, 6.519, -10.763], [-4.689, 5.017, -10.761], [-2.226, 4.064, -10.492], [0.216, 5.381, -10.286], [-0.108, 2.138, -10.284], [1.775, 1.95, -8.904], [-1.647, 5.859, -8.751], [-1.889, 1.877, -8.801], [-1.972, 3.873, -7.49], [1.97, 3.811, -7.469], [-5.771, 3.931, -7.474], [-3.861, 3.867, -6.108], [3.864, 3.83, -6.101], [0.001, 3.843, -6.153], [-3.846, 5.77, -4.76], [0.0, 1.923, -4.76], [0.0, 5.77, -4.76], [-1.923, 1.923, -3.4], [-1.923, 5.77, -3.4], [1.923, 1.923, -3.4], [-1.923, 3.846, -2.04], [-5.77, 3.846, -2.04], [1.923, 3.846, -2.04], [3.846, 3.846, -0.68], [0.0, 3.846, -0.68], [-3.846, 3.846, -0.68], [0.0, 1.923, 0.68], [0.0, 5.77, 0.68], [-3.846, 5.77, 0.68], [-1.923, 5.77, 2.04], [1.923, 1.923, 2.04], [-1.923, 1.923, 2.04], [-5.77, 3.846, 3.4], [1.923, 3.846, 3.4], [-1.923, 3.846, 3.4], [0.0, 3.846, 4.76], [-3.846, 3.846, 4.76], [0.0, 0.0, 4.76], [0.043, 5.772, 6.126], [-3.818, 5.784, 6.122], [-0.059, 1.905, 6.11], [1.894, 2.01, 7.39], [-1.867, 5.708, 7.491], [-1.928, 1.886, 7.58], [-5.708, 3.93, 8.642], [-1.599, 3.816, 8.893], [1.719, 3.754, 8.98], [-3.841, 7.486, 9.834], [-3.726, 3.972, 9.912], [1.021, 3.095, 11.316], [-3.464, 5.712, 11.457], [-4.201, 2.353, 11.499], [-1.567, 3.79, 11.556], [-6.028, 4.371, 11.564], [-0.783, 1.367, 11.705], [0.816, 4.878, 13.363], [3.068, 3.176, 13.414], [-3.829, 4.035, 13.624], [-1.926, 5.983, 13.641], [-1.283, 3.052, 14.01], [-6.378, 5.047, 14.028], [0.958, 3.13, 15.827], [-0.905, 1.118, 15.827], [-3.431, 2.454, 15.95], [-4.217, 5.617, 15.969], [-6.075, 3.606, 16.086], [-1.58, 4.472, 16.081], [3.225, 3.407, 18.323], [-1.902, 5.96, 18.432], [0.684, 4.686, 18.305], [1.306, 1.48, 18.365], [-3.821, 4.032, 18.352], [-1.224, 2.751, 18.336], [-4.154, 5.645, 20.774], [-1.558, 4.365, 20.772], [1.008, 3.078, 20.777], [-6.062, 3.71, 20.784], [-3.464, 2.43, 20.678], [-0.906, 1.156, 20.763]]}}, {"contact_face": "(100)", "contact_strains_percent": [4.1, 4.1], "area_angstrom2": 59.2, "formula": "Si68Ta49", "electron_barrier_eV": 0.38, "hole_barrier_eV": 0.74, "interface_energy_J_per_m2": -0.16, "rough_electron_barriers_at_the_semiconductors_upper_and_lower_faces_from_the_field_in_its_middle_eV": [0.54, 0.22], "k_mesh": [4, 4, 1], "largest_force_eV_per_angstrom": 0.095, "relaxation_settled": true, "thickest_mixed_layer_angstrom": 2.0, "contact_atoms": 49, "contact_atoms_over_3.6_angstrom_from_the_semiconductors": 25, "structure_from_the_learned_potential": {"lattice_angstrom": [[7.693, 0.0, 0.0], [0.0, 7.693, 0.0], [-1.074, 2.063, 36.255]], "species": ["Ta", "Ta", "Ta", "Ta", "Ta", "Ta", "Ta", "Ta", "Ta", "Ta", "Ta", "Ta", "Ta", "Ta", "Ta", "Si", "Si", "Si", "Si", "Si", "Si", "Si", "Si", "Ta", "Ta", "Si", "Si", "Si", "Si", "Si", "Si", "Si", "Si", "Si", "Si", "Si", "Si", "Si", "Si", "Si", "Si", "Si", "Si", "Si", "Si", "Si", "Si", "Si", "Si", "Si", "Si", "Si", "Si", "Si", "Si", "Si", "Si", "Si", "Si", "Si", "Si", "Si", "Si", "Si", "Si", "Si", "Si", "Si", "Si", "Si", "Si", "Si", "Si", "Si", "Si", "Ta", "Si", "Si", "Ta", "Si", "Si", "Si", "Si", "Si", "Si", "Si", "Si", "Ta", "Ta", "Ta", "Ta", "Ta", "Ta", "Ta", "Ta", "Ta", "Ta", "Ta", "Ta", "Ta", "Ta", "Ta", "Ta", "Ta", "Ta", "Ta", "Ta", "Ta", "Ta", "Ta", "Ta", "Ta", "Ta", "Ta", "Ta", "Ta", "Ta"], "cartesian_positions_angstrom": [[5.616, 0.041, -16.347], [4.065, 3.134, -16.32], [2.52, 6.188, -16.32], [0.995, 1.586, -16.322], [7.157, 4.657, -16.314], [3.287, 0.817, -14.817], [6.385, 2.379, -14.788], [4.835, 5.409, -14.78], [0.244, 6.952, -14.761], [1.767, 3.882, -14.731], [5.596, 0.035, -13.175], [2.512, 6.154, -13.071], [7.162, 4.675, -13.025], [4.06, 3.139, -13.037], [0.973, 1.568, -13.009], [3.33, 0.816, -12.264], [6.342, 2.299, -12.198], [4.924, 5.504, -12.184], [0.168, 7.011, -12.107], [1.697, 3.829, -12.034], [3.219, 5.015, -10.621], [4.696, 7.428, -10.58], [0.229, 2.102, -10.399], [1.976, 7.628, -10.33], [5.643, 3.861, -10.292], [7.641, 5.549, -10.273], [3.734, 2.172, -10.298], [5.865, 1.504, -9.222], [5.746, 6.011, -8.901], [1.781, 5.579, -8.811], [1.924, 2.048, -8.784], [5.741, 3.82, -7.652], [1.943, 7.676, -7.527], [5.813, 0.067, -7.381], [1.906, 3.831, -7.315], [3.913, 3.842, -6.134], [3.843, 0.002, -6.124], [-0.103, 3.84, -6.139], [0.056, 0.009, -6.107], [3.846, 5.77, -4.76], [3.846, 1.923, -4.76], [0.0, 5.77, -4.76], [0.0, 1.923, -4.76], [5.77, 1.923, -3.4], [5.77, 5.77, -3.4], [1.923, 1.923, -3.4], [1.923, 5.77, -3.4], [5.77, 3.846, -2.04], [5.77, 7.693, -2.04], [1.923, 3.846, -2.04], [1.923, 7.693, -2.04], [0.0, 0.0, -0.68], [0.0, 3.846, -0.68], [3.846, 0.0, -0.68], [3.846, 3.846, -0.68], [0.0, 1.923, 0.68], [0.0, 5.77, 0.68], [3.846, 1.923, 0.68], [3.846, 5.77, 0.68], [1.923, 5.77, 2.04], [1.923, 1.923, 2.04], [5.77, 5.77, 2.04], [5.77, 1.923, 2.04], [1.923, 7.693, 3.4], [1.923, 3.846, 3.4], [5.77, 7.693, 3.4], [5.77, 3.846, 3.4], [3.846, 3.846, 4.76], [3.846, 0.0, 4.76], [0.0, 3.846, 4.76], [0.0, 0.0, 4.76], [4.008, 5.781, 5.984], [3.902, 1.535, 6.445], [7.81, 5.786, 6.168], [7.691, 1.955, 6.149], [2.202, 6.603, 7.604], [5.86, 5.814, 7.491], [1.802, 1.476, 7.588], [3.75, 3.79, 7.557], [6.239, 2.915, 7.865], [5.315, 0.394, 7.982], [1.199, 4.288, 8.039], [3.696, 7.454, 9.487], [6.954, 1.303, 9.452], [0.595, 6.034, 9.471], [5.266, 4.51, 9.475], [2.298, 2.827, 9.504], [7.6, 3.65, 10.308], [1.474, 0.571, 10.316], [4.59, 2.11, 10.361], [2.946, 5.183, 10.391], [6.037, 6.759, 10.366], [3.762, 7.503, 12.085], [0.679, 5.952, 12.079], [6.832, 1.349, 12.066], [5.297, 4.42, 12.075], [2.227, 2.868, 12.084], [2.986, 5.182, 13.617], [1.45, 0.572, 13.621], [4.537, 2.116, 13.615], [6.065, 6.73, 13.628], [7.603, 3.645, 13.624], [6.838, 1.342, 15.205], [3.761, 7.496, 15.209], [0.683, 5.957, 15.202], [5.301, 4.418, 15.206], [2.223, 2.876, 15.206], [7.61, 3.649, 16.776], [4.533, 2.11, 16.782], [1.454, 0.57, 16.779], [6.072, 6.725, 16.776], [2.993, 5.187, 16.772], [0.688, 5.954, 18.345], [5.307, 4.42, 18.351], [2.223, 2.881, 18.347], [6.844, 1.336, 18.348], [3.764, 7.489, 18.349]]}, "structure_relaxed_in_r2scan": {"lattice_angstrom": [[7.693, 0.0, 0.0], [0.0, 7.693, 0.0], [-1.135, 2.082, 36.241]], "species": ["Ta", "Ta", "Ta", "Ta", "Ta", "Ta", "Ta", "Ta", "Ta", "Ta", "Ta", "Ta", "Ta", "Ta", "Ta", "Si", "Si", "Si", "Si", "Si", "Si", "Si", "Si", "Ta", "Ta", "Si", "Si", "Si", "Si", "Si", "Si", "Si", "Si", "Si", "Si", "Si", "Si", "Si", "Si", "Si", "Si", "Si", "Si", "Si", "Si", "Si", "Si", "Si", "Si", "Si", "Si", "Si", "Si", "Si", "Si", "Si", "Si", "Si", "Si", "Si", "Si", "Si", "Si", "Si", "Si", "Si", "Si", "Si", "Si", "Si", "Si", "Si", "Si", "Si", "Si", "Ta", "Si", "Si", "Ta", "Si", "Si", "Si", "Si", "Si", "Si", "Si", "Si", "Ta", "Ta", "Ta", "Ta", "Ta", "Ta", "Ta", "Ta", "Ta", "Ta", "Ta", "Ta", "Ta", "Ta", "Ta", "Ta", "Ta", "Ta", "Ta", "Ta", "Ta", "Ta", "Ta", "Ta", "Ta", "Ta", "Ta", "Ta", "Ta", "Ta"], "cartesian_positions_angstrom": [[5.653, 0.021, -16.375], [4.113, 3.109, -16.36], [2.554, 6.177, -16.338], [1.034, 1.556, -16.343], [7.198, 4.64, -16.35], [3.333, 0.793, -14.816], [6.446, 2.354, -14.821], [4.885, 5.397, -14.817], [0.278, 6.937, -14.771], [1.809, 3.852, -14.776], [5.646, 0.025, -13.181], [2.581, 6.159, -13.085], [7.224, 4.64, -13.07], [4.123, 3.109, -13.167], [0.995, 1.549, -13.019], [3.373, 0.823, -12.258], [6.376, 2.327, -12.224], [4.967, 5.444, -12.208], [0.217, 6.967, -12.104], [1.799, 3.875, -12.029], [3.318, 5.258, -10.529], [4.678, 7.503, -10.56], [0.008, 1.793, -10.3], [1.969, 7.654, -10.342], [5.601, 3.804, -10.27], [7.728, 5.336, -10.395], [3.374, 2.608, -10.56], [5.638, 1.512, -9.178], [5.805, 5.965, -8.962], [1.738, 5.612, -8.781], [1.814, 2.112, -8.858], [5.719, 3.851, -7.634], [1.963, 7.719, -7.56], [5.818, 0.014, -7.412], [1.898, 3.834, -7.321], [3.904, 3.851, -6.128], [3.851, -0.016, -6.132], [-0.115, 3.842, -6.14], [0.069, 0.012, -6.126], [3.846, 5.77, -4.76], [3.846, 1.923, -4.76], [0.0, 5.77, -4.76], [0.0, 1.923, -4.76], [5.77, 1.923, -3.4], [5.77, 5.77, -3.4], [1.923, 1.923, -3.4], [1.923, 5.77, -3.4], [5.77, 3.846, -2.04], [5.77, 7.693, -2.04], [1.923, 3.846, -2.04], [1.923, 7.693, -2.04], [0.0, 0.0, -0.68], [0.0, 3.846, -0.68], [3.846, 0.0, -0.68], [3.846, 3.846, -0.68], [0.0, 1.923, 0.68], [0.0, 5.77, 0.68], [3.846, 1.923, 0.68], [3.846, 5.77, 0.68], [1.923, 5.77, 2.04], [1.923, 1.923, 2.04], [5.77, 5.77, 2.04], [5.77, 1.923, 2.04], [1.923, 7.693, 3.4], [1.923, 3.846, 3.4], [5.77, 7.693, 3.4], [5.77, 3.846, 3.4], [3.846, 3.846, 4.76], [3.846, 0.0, 4.76], [0.0, 3.846, 4.76], [0.0, 0.0, 4.76], [3.97, 5.78, 6.006], [4.003, 1.549, 6.437], [7.848, 5.785, 6.142], [7.742, 1.961, 6.162], [2.195, 6.541, 7.709], [5.859, 5.695, 7.412], [1.881, 1.45, 7.577], [3.754, 3.75, 7.59], [6.226, 2.831, 7.861], [5.271, 0.228, 7.993], [1.182, 4.26, 8.111], [3.694, 7.44, 9.598], [6.871, 1.245, 9.501], [0.583, 5.991, 9.56], [5.269, 4.475, 9.516], [2.298, 2.787, 9.549], [7.585, 3.598, 10.359], [1.446, 0.548, 10.399], [4.549, 2.124, 10.516], [2.941, 5.143, 10.457], [6.013, 6.717, 10.517], [3.736, 7.468, 12.185], [0.652, 5.926, 12.172], [6.808, 1.313, 12.144], [5.286, 4.399, 12.155], [2.189, 2.846, 12.143], [2.962, 5.154, 13.7], [1.423, 0.549, 13.698], [4.519, 2.101, 13.689], [6.055, 6.704, 13.731], [7.589, 3.614, 13.712], [6.822, 1.333, 15.259], [3.741, 7.484, 15.272], [0.67, 5.94, 15.27], [5.279, 4.4, 15.26], [2.207, 2.861, 15.258], [7.599, 3.641, 16.798], [4.518, 2.097, 16.794], [1.442, 0.564, 16.8], [6.054, 6.719, 16.79], [2.978, 5.177, 16.803], [0.675, 5.949, 18.333], [5.298, 4.407, 18.323], [2.206, 2.872, 18.327], [6.825, 1.338, 18.343], [3.744, 7.489, 18.33]]}}], "notes_on_the_results": {"notes": ["in all of its cells the two crystals have mixed, so the interface isn't abrupt: the barrier there is that of the mixed layer found, and not of the contact's own crystal and face, and the interface energy includes the heat of that reaction, as far as this thin cell and short search let it go"]}, "run_times": ["structure search with the learned potential PET-MAD, 6 runs (91 to 171 atoms): 392 to 1,235 s each on 16 vCPUs (AMD EPYC, Intel Xeon).", "r²SCAN relaxation in our DFT code, 2 runs (91 to 117 atoms): 93 to 130 s each on 16 vCPUs (AMD EPYC).", "r²SCAN single point in our DFT code (91 atoms): 237 s on 16 vCPUs (AMD EPYC).", "r²SCAN single point in our DFT code (117 atoms): 133 s on 16 vCPUs (AMD EPYC)."]}